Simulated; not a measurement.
{"material": "amorphous SiO₂/largely crystalline HfO₂ with an oxide layer of 75% Rb and 25% Nb", "family": "dipole layers between amorphous silica and largely crystalline hafnia", "design": {"dopant": "Nb", "codopant": "Rb", "share": 75}, "added_cations_1e14_per_cm2": {"Nb": 1.81, "Rb": 5.44}, "method": "Learned potentials made this structure. NEP89 quenched the two films, and PET-MAD relaxed them, and then, with every mass set to 25 u, melted the middle of the stack at 5000 K, held it at 3200 K for 4.5 ps, cooled it to 1400 K in 9 ps and then to 100 K, and relaxed it. r²SCAN at 500 eV (PAW, Γ point, dipole correction) then relaxed it for up to 12 steps, towards 0.12 eV/Å. Atoms tagged 0 stayed where the potentials put them, and those tagged 2 moved as one body. The undoped stacks' and crystalline oxides' values were calculated beforehand in the DFT code, with the same PAW files. A threshold shift is the vacuum step of a blank, which is the same stack with a layer of HfO₂, less this stack's.", "check_against_measurements": "This method missed its check: for six elements, differences between mean shifts were 0.32 V off, where 0.25 was allowed and predicting no change gives 0.44. That supports a large change's direction, and not its size. The other quantities are unchecked. No measured shift was compared for Nb. No measured shift was compared for Rb.", "limits": "There is no silicon channel, gate metal or fixed charge, and the layer was put at the interface by hand. The potentials have no explicit long-range electrostatics. PET-MAD's energies favour large dipoles more than r²SCAN's do, so it probably exaggerates differences between layers. The slab's free faces can set its gap. The melt's height is fixed by an assumed volume for each oxide, which the added thickness mostly repeats.", "note": "This is one small glass. Its step scatters from glass to glass by 0.6 to 1.2 V, depending on the layer, so only the mean of many is a prediction. A state's shares are as the DFT code divides it among the atoms, and another division would give other shares.", "zero_of_the_shifts": "The blank only adds HfO₂ to HfO₂, which should shift nothing, yet its vacuum step lies 0.26 ± 0.05 V from that of the stack with no layer, for an unknown cause. So the zero of these shifts is unsure by about that much, and those from the blank were mostly more negative than the measured ones.", "threshold_shift_of_all_cells_V": {"mean": -1.664, "standard_error": 0.115, "cells": 126, "mean_from_the_stack_with_no_layer": -1.396}, "r2SCAN": {"vacuum_step_hafnia_less_silica_eV": -0.078, "slab_gap_eV": 3.281, "highest_filled_state_shares": {"O": 0.96, "Si": 0.0, "Hf": 0.03, "Rb": 0.0, "Nb": 0.01}, "lowest_empty_state_shares": {"O": 0.32, "Si": 0.01, "Hf": 0.05, "Rb": 0.01, "Nb": 0.61}, "threshold_shift_V": -0.469, "largest_force_left_eV_per_angstrom": 0.074, "dopants": {"Nb": {"effective_coordination_number": 4.94, "oxygen_bond_angstrom": 1.943, "share_of_its_oxygens_on_Si": 0.27, "share_of_its_oxygens_on_Hf": 0.64}, "Rb": {"effective_coordination_number": 5.23, "oxygen_bond_angstrom": 2.928, "share_of_its_oxygens_on_Si": 0.74, "share_of_its_oxygens_on_Hf": 0.3}}, "Si_O_Si_bridges": 45, "oxygens_on_one_Si": 7, "O_O_bonds": 0}, "structure_from_the_learned_potentials": {"cell_angstrom": [10.5, 10.5, 30.0], "elements": "O O Si Si O O O O O Si O O O Si Si Si O O Si O Si O O Si O Si O Si O O O O O O O Si Si O Si O Si Si Si O O O Si Si O Si O O O O Si O O Si O O O O O O Si O O O O O Si O Hf O O O O Hf Hf Hf O O O O O Hf O Hf O Hf O O O O Hf Hf O O Hf O O O Hf Hf Hf O O O O Hf O O Hf O O Hf Hf O O O O O O O O Hf O Hf O O O O Hf O O O Hf Hf O Hf O O Hf O Rb O O Rb O Nb O Rb O Nb O O Rb Rb O Rb", "tags": "0101110001010011111010110011101101100000001000010100000110111011010100112212122211112121211122221212111212221122211211221221111211121221222112121111111111111111", "positions_angstrom": [[4.548, 9.423, 6.529], [9.822, 3.447, 9.632], [1.286, 8.733, 9.138], [0.444, 2.304, 10.083], [2.932, 3.627, 13.18], [1.45, 9.52, 10.516], [8.358, 1.677, 8.7], [8.595, 7.397, 7.993], [8.01, 4.345, 7.805], [3.724, 6.63, 10.448], [7.079, 8.586, 6.04], [10.282, 1.13, 11.015], [4.397, 6.359, 8.916], [4.321, 5.8, 7.42], [4.538, 9.312, 11.546], [1.77, 8.6, 12.019], [9.259, 9.067, 10.183], [7.705, 5.105, 12.572], [8.475, 6.413, 12.163], [0.946, 1.65, 8.682], [9.382, 7.576, 9.462], [2.76, 8.645, 8.451], [6.049, 1.511, 9.949], [2.993, 3.636, 11.628], [8.089, 6.135, 5.814], [7.242, 4.876, 6.46], [7.605, 9.317, 14.525], [4.402, 1.457, 9.936], [1.685, 7.613, 13.435], [6.336, 0.711, 5.558], [4.806, 7.757, 11.017], [2.351, 7.285, 11.016], [6.229, 2.314, 7.597], [4.214, 10.391, 10.333], [3.664, 5.084, 11.033], [0.662, 1.818, 7.071], [0.393, 9.435, 6.464], [3.767, 2.085, 8.531], [6.037, 2.273, 5.999], [2.039, 2.406, 6.495], [8.977, 3.139, 8.268], [6.831, 1.205, 8.598], [9.812, 10.069, 11.394], [0.237, 0.528, 6.165], [6.647, 10.227, 7.976], [4.456, 2.57, 5.858], [3.451, 2.866, 7.114], [7.369, 9.294, 12.924], [1.895, 8.942, 6.022], [0.561, 6.687, 14.123], [9.952, 2.892, 6.986], [6.951, 3.549, 5.488], [3.434, 4.455, 7.396], [9.718, 8.455, 5.87], [8.378, 7.651, 6.406], [4.039, 2.49, 11.092], [1.56, 3.174, 10.88], [3.227, 8.516, 6.877], [8.417, 10.34, 12.245], [9.866, 6.451, 13.05], [3.197, 9.347, 12.466], [3.613, 6.975, 6.549], [7.641, 7.754, 16.804], [5.844, 9.705, 12.445], [6.135, 9.835, 6.479], [8.78, 6.498, 10.524], [0.512, 7.299, 9.315], [7.626, 7.77, 12.472], [0.296, 9.447, 8.077], [5.799, 5.492, 6.854], [7.158, 9.144, 16.1], [0.276, 9.317, 12.493], [1.44, 0.214, 22.982], [5.275, 8.968, 22.503], [8.324, 9.015, 19.071], [0.072, 0.218, 24.455], [1.157, 3.788, 20.668], [9.277, 1.963, 24.083], [1.439, 7.214, 22.981], [9.277, 8.962, 24.085], [3.552, 2.234, 19.238], [7.711, 10.448, 16.876], [2.07, 3.954, 16.868], [1.141, 7.066, 20.821], [5.32, 7.217, 24.461], [7.574, 7.14, 18.842], [8.132, 0.213, 24.511], [5.163, 5.668, 20.388], [2.552, 1.964, 22.699], [10.2, 5.508, 20.309], [3.849, 0.23, 20.804], [9.791, 4.165, 16.232], [0.073, 7.217, 24.456], [8.132, 3.714, 24.51], [4.024, 8.962, 24.086], [6.689, 7.214, 22.988], [3.144, 7.484, 17.251], [0.025, 5.47, 22.498], [2.384, 0.292, 19.322], [7.8, 1.964, 22.699], [3.345, 8.957, 19.286], [6.356, 5.316, 18.789], [7.639, 3.752, 19.284], [1.44, 3.714, 22.982], [5.102, 8.986, 20.382], [8.131, 7.213, 24.512], [5.32, 0.216, 24.46], [7.801, 5.465, 22.698], [3.461, 5.192, 19.356], [5.157, 1.734, 20.379], [7.803, 8.963, 22.699], [5.321, 3.716, 24.462], [4.024, 5.463, 24.088], [1.093, 0.309, 20.892], [9.058, 3.775, 20.73], [4.025, 1.963, 24.088], [7.588, 0.436, 18.854], [6.502, 7.236, 20.826], [0.025, 8.968, 22.499], [5.274, 5.469, 22.504], [5.466, 10.271, 18.672], [0.072, 3.715, 24.454], [2.879, 3.715, 24.51], [5.546, 7.816, 18.627], [1.273, 5.274, 14.576], [10.216, 1.995, 20.336], [6.158, 3.729, 20.848], [6.689, 0.213, 22.988], [6.495, 0.192, 20.85], [9.092, 0.342, 20.455], [9.112, 7.171, 20.445], [2.88, 0.214, 24.51], [2.462, 7.12, 19.294], [0.025, 1.969, 22.497], [2.553, 8.964, 22.695], [8.815, 5.398, 18.686], [9.276, 5.464, 24.084], [6.688, 3.714, 22.988], [5.273, 1.969, 22.504], [2.205, 3.647, 18.874], [0.965, 5.632, 18.537], [2.879, 7.214, 24.509], [10.03, 9.024, 20.367], [2.552, 5.464, 22.697], [3.91, 6.112, 14.116], [3.9, 7.215, 20.783], [6.377, 2.182, 18.824], [3.671, 1.872, 15.236], [0.905, 9.054, 18.952], [0.665, 5.201, 16.485], [3.039, 10.422, 17.256], [7.565, 5.488, 15.378], [0.041, 7.028, 15.648], [4.273, 8.994, 17.427], [1.054, 1.87, 18.789], [5.505, 9.106, 15.97], [6.447, 4.44, 10.332], [10.146, 3.376, 13.264], [8.842, 2.144, 18.739], [0.126, 9.721, 16.353]]}, "structure_after_r2SCAN": {"cell_angstrom": [10.5, 10.5, 30.0], "elements": "O O Si Si O O O O O Si O O O Si Si Si O O Si O Si O O Si O Si O Si O O O O O O O Si Si O Si O Si Si Si O O O Si Si O Si O O O O Si O O Si O O O O O O Si O O O O O Si O Hf O O O O Hf Hf Hf O O O O O Hf O Hf O Hf O O O O Hf Hf O O Hf O O O Hf Hf Hf O O O O Hf O O Hf O O Hf Hf O O O O O O O O Hf O Hf O O O O Hf O O O Hf Hf O Hf O O Hf O Rb O O Rb O Nb O Rb O Nb O O Rb Rb O Rb", "tags": "0101110001010011111010110011101101100000001000010100000110111011010100112212122211112121211122221212111212221122211211221221111211121221222112121111111111111111", "positions_angstrom": [[4.548, 9.423, 6.529], [9.832, 3.465, 9.616], [1.286, 8.733, 9.138], [0.451, 2.326, 10.08], [2.964, 3.698, 13.205], [1.384, 9.563, 10.497], [8.358, 1.677, 8.7], [8.595, 7.397, 7.993], [8.01, 4.345, 7.805], [3.706, 6.651, 10.439], [7.079, 8.586, 6.04], [10.252, 1.161, 10.983], [4.397, 6.359, 8.916], [4.321, 5.8, 7.42], [4.503, 9.351, 11.408], [1.791, 8.674, 11.998], [9.27, 9.051, 10.202], [7.766, 5.149, 12.506], [8.414, 6.483, 11.99], [0.946, 1.65, 8.682], [9.376, 7.584, 9.437], [2.76, 8.645, 8.451], [6.038, 1.515, 9.945], [2.987, 3.67, 11.65], [8.089, 6.135, 5.814], [7.242, 4.876, 6.46], [7.202, 9.438, 14.358], [4.389, 1.487, 9.933], [1.691, 7.664, 13.366], [6.336, 0.711, 5.558], [4.794, 7.789, 10.948], [2.346, 7.367, 10.95], [6.229, 2.314, 7.597], [4.128, 10.414, 10.2], [3.611, 5.109, 11.005], [0.662, 1.818, 7.071], [0.393, 9.435, 6.464], [3.767, 2.085, 8.531], [6.037, 2.273, 5.999], [2.039, 2.406, 6.495], [8.977, 3.139, 8.268], [6.831, 1.205, 8.598], [9.85, 10.09, 11.376], [0.237, 0.528, 6.165], [6.647, 10.227, 7.976], [4.456, 2.57, 5.858], [3.451, 2.866, 7.114], [7.273, 9.348, 12.756], [1.895, 8.942, 6.022], [0.386, 6.835, 13.823], [9.952, 2.892, 6.986], [6.951, 3.549, 5.488], [3.434, 4.455, 7.396], [9.718, 8.455, 5.87], [8.378, 7.651, 6.406], [4.034, 2.524, 11.09], [1.558, 3.176, 10.904], [3.227, 8.516, 6.877], [8.451, 10.337, 12.234], [9.922, 6.726, 12.542], [3.216, 9.419, 12.385], [3.613, 6.975, 6.549], [6.911, 7.992, 16.536], [5.856, 9.84, 12.132], [6.135, 9.835, 6.479], [8.6, 6.5, 10.352], [0.512, 7.299, 9.315], [7.527, 7.798, 12.391], [0.296, 9.447, 8.077], [5.799, 5.492, 6.854], [6.466, 9.379, 15.816], [0.339, 9.454, 12.522], [0.548, 0.553, 22.595], [4.383, 9.307, 22.116], [7.451, 9.322, 18.769], [-0.82, 0.556, 24.068], [0.296, 4.108, 20.322], [8.385, 2.302, 23.695], [0.547, 7.553, 22.594], [8.385, 9.301, 23.698], [2.738, 2.529, 18.811], [6.936, 10.739, 16.548], [1.447, 4.234, 16.584], [0.272, 7.415, 20.423], [4.428, 7.556, 24.074], [6.751, 7.424, 18.523], [7.24, 0.552, 24.124], [4.31, 6.002, 20.007], [1.66, 2.303, 22.311], [9.351, 5.815, 19.945], [2.995, 0.551, 20.365], [9.176, 4.406, 15.857], [-0.82, 7.555, 24.068], [7.24, 4.053, 24.122], [3.132, 9.301, 23.699], [5.796, 7.553, 22.6], [2.346, 7.735, 16.872], [-0.867, 5.808, 22.111], [1.524, 0.576, 18.909], [6.908, 2.303, 22.312], [2.514, 9.266, 18.857], [5.513, 5.618, 18.411], [6.792, 4.059, 18.926], [0.548, 4.053, 22.594], [4.25, 9.306, 19.984], [7.239, 7.552, 24.125], [4.428, 0.554, 24.073], [6.909, 5.804, 22.311], [2.616, 5.502, 19.029], [4.3, 2.076, 20.007], [6.91, 9.302, 22.312], [4.428, 4.054, 24.074], [3.132, 5.802, 23.7], [0.239, 0.619, 20.492], [8.197, 4.087, 20.368], [3.133, 2.301, 23.701], [6.757, 0.741, 18.504], [5.64, 7.568, 20.452], [-0.867, 9.307, 22.112], [4.382, 5.807, 22.117], [4.667, 10.518, 18.226], [-0.82, 4.054, 24.066], [1.987, 4.053, 24.122], [4.687, 8.072, 18.26], [0.876, 5.372, 14.33], [9.362, 2.311, 19.956], [5.291, 4.053, 20.463], [5.797, 0.552, 22.601], [5.617, 0.537, 20.447], [8.24, 0.664, 20.093], [8.261, 7.47, 20.089], [1.988, 0.552, 24.123], [1.631, 7.442, 18.924], [-0.867, 2.308, 22.109], [1.661, 9.303, 22.308], [7.985, 5.685, 18.323], [8.384, 5.802, 23.696], [5.796, 4.053, 22.6], [4.381, 2.308, 22.116], [1.395, 3.937, 18.567], [0.144, 5.919, 18.169], [1.987, 7.552, 24.121], [9.184, 9.338, 19.986], [1.66, 5.803, 22.31], [3.494, 6.018, 14.71], [3.042, 7.556, 20.401], [5.514, 2.491, 18.431], [3.602, 2.273, 15.621], [0.048, 9.385, 18.542], [0.034, 5.453, 16.168], [2.256, 10.686, 16.838], [7.023, 5.76, 15.043], [-0.391, 7.222, 15.222], [3.492, 9.255, 17.018], [0.217, 2.197, 18.418], [4.825, 9.329, 15.604], [6.392, 4.419, 10.339], [9.884, 3.31, 13.208], [7.992, 2.464, 18.366], [-0.521, 9.935, 15.82]]}, "run_times": ["melt and quench of 2 cells with the learned potential PET-MAD, 64 runs (160 atoms): 2,134 to 6,205 s each on 4 vCPUs (AMD EPYC, Intel Xeon).", "r²SCAN relaxation, 126 runs (160 atoms): 122 to 906 s each on 16 vCPUs (AMD EPYC, Intel Xeon).", "HSE06 single point, 4 runs (160 atoms): 405 to 897 s each on 16 vCPUs (AMD EPYC, Intel Xeon)."]}